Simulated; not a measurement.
{"formula": "Sc8MgAg2", "space_group": "C2/m", "property": "electric field gradients and quadrupole couplings", "method": {"name": "r²SCAN", "program": "dft", "known_error": "In our tests on 74 crystals, none a known magnet or with a U, 83 quadrupole couplings lay typically 10% from the measured ones, but small ones can be far off, and in four salts with nearly degenerate d orbitals Fe's Mössbauer splittings were mostly 1.6 to 3 times too large."}, "notes": ["The gradients are for atoms at rest. Vzz is the tensor's principal value of largest size. A coupling is the size of eQVzz/h, for the isotope's tabulated quadrupole moment Q (Stone, IAEA, INDC(NDS)-0833, 2021). A site's number counts its element's sites in the structure's order.", "The gradients are those of the magnetic state, whose order, uneven filling of the orbitals or slight distortion can give a site a gradient or an asymmetry that the structure's symmetry forbids. Where it makes a site's atoms differ, the largest is given. An NQR line leaves out the hyperfine field of that order, which would split it."], "caution": "Some of these results are doubtful; see the notes after them.", "structure": {"cell": {"a": 15.069, "b": 4.897, "c": 7.761, "beta": 118.44}, "sites": [["Sc", "4i", 0.0994, 0, 0.4668], ["Sc", "4i", 0.1862, 0, 0.9545], ["Sc", "4i", 0.3487, 0, 0.789], ["Sc", "4i", 0.4399, 0, 0.2716], ["Mg", "2a", 0, 0, 0], ["Ag", "4i", 0.2802, 0, 0.3686]], "relaxed_in": "r²SCAN", "starting_structure": "a calculated one from the Alexandria database"}, "values": {"sites": {"Sc1": {"Vzz_1e21_V_per_m2": -1.03, "asymmetry": 0.6, "Vzz_axis": "along a (towards a neighbouring Sc)", "isotope": "45Sc", "quadrupole_coupling_size_MHz": 5.46, "highest_NQR_line_MHz": 1.13}, "Sc2": {"Vzz_1e21_V_per_m2": 2.83, "asymmetry": 0.3, "Vzz_axis": "along b", "isotope": "45Sc", "quadrupole_coupling_size_MHz": 15.1, "highest_NQR_line_MHz": 3.2}, "Sc3": {"Vzz_1e21_V_per_m2": -1.94, "asymmetry": 0.29, "Vzz_axis": "at 30° to its shortest bond (to Ag)", "isotope": "45Sc", "quadrupole_coupling_size_MHz": 10.3, "highest_NQR_line_MHz": 2.19}, "Sc4": {"Vzz_1e21_V_per_m2": 1.72, "asymmetry": 0.19, "Vzz_axis": "along b", "isotope": "45Sc", "quadrupole_coupling_size_MHz": 9.14, "highest_NQR_line_MHz": 1.95}, "Mg": {"Vzz_1e21_V_per_m2": 0.82, "asymmetry": 0.63, "isotope": "25Mg", "quadrupole_coupling_size_MHz": 3.93, "highest_NQR_line_MHz": 1.1}, "Ag": {"Vzz_1e21_V_per_m2": 2.5, "asymmetry": 0.2}}}, "ground_state": {"method": "r²SCAN", "program": "dft", "energy_above_hull_meV_per_atom": 65, "magnetic_order": "ferromagnetic", "kind_of_order_is_decided_in_this_method": false}, "notes_on_the_results": {"notes": ["At Mg and Ag, a coarser mesh of k-points may change the gradient by up to a quarter, or by 0.04 × 10²¹ V/m² where it is small.", "The remaining notes are on the crystal's structure and ground state.", "The magnetic order is undecided, since the lowest states are too close to rank with confidence. DFT often gives a metal weak moments that the real one lacks, so this one's may not be real."]}, "run_times": {"this_property": ["r²SCAN single point with electric field gradients, 2 runs (11 atoms, spin-polarised): 46 s (384 k-points) and 97 s (784 k-points) on 16 vCPUs (AMD EPYC)."]}}